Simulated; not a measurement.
{"formula": "SrCl2·H2O", "space_group": "Pnma", "property": "relaxed structure and formation energy", "method": {"name": "r²SCAN", "program": "dft", "known_error": "On oxides and halides in our tests, it missed measured formation enthalpies by 0.07 eV per atom and volumes by 1% on average. Its competing phases and elements may have used any of our builds. Put on one zero, their energies agreed within 0.13 meV per atom in nine of ten, but about one magnetic run in fifty ended in another state."}, "notes": ["The hull is built from a list of measured and predicted phases of these elements, in the same method. Most of those were relaxed by a learned potential and then loosely by DFT, which in a few left the potential's cell as it was.", "The formation energy leaves out zero-point energy, which matters with so much hydrogen.", "A label such as H1 counts that element's sites, in the structure's order.", "The gap in r²SCAN is typically 20 to 30% too narrow, by our tests."], "caution": "Some of these results are doubtful; see the notes after them.", "values": {"formation_energy_eV_per_atom": -1.969, "energy_above_hull_meV_per_atom": 0, "cohesive_energy_eV_per_atom": 3.95, "band_gap_eV": 5.88, "gap_is_direct": true, "least_direct_gap_eV": 5.88, "density_g_per_cm3": 2.92, "volume_Å3_per_atom": 16.71, "magnetic_order": "none", "dimensions_of_bonding": 3, "is_polar": false, "nearest_neighbours_Å": {"O–H": 0.97, "H–Cl": 2.34, "Sr–O": 2.64}, "neighbours": {"Sr": "2 O at 2.64 Å (104° apart) and 7 Cl at 3.00 to 3.39 Å", "O": "2 H at 0.97 Å (104° apart) and 2 Sr at 2.64 Å (Sr–O–Sr 104°)", "H1": "1 O at 0.97 Å, facing 1 Cl at 2.34 Å (O–H···Cl 138°)", "H2": "1 O at 0.97 Å, facing 2 Cl at 2.58 Å (O–H···Cl 121°)", "Cl1": "1 H at 2.34 Å (bonded to another atom) and 3 Sr (2 at 3.00 and 1 at 3.16 Å)", "Cl2": "2 H at 2.81 Å (bonded to other atoms) and 4 Sr (2 at 3.01, 1 at 3.12 and 1 at 3.39 Å)"}, "lowest_mixture_of_other_formulas": [{"formula": "SrCl2·2H2O", "space_group": "C2/c", "share_of_atoms": 0.75, "formation_energy_eV_per_atom": -1.671, "structure_is_from": "the Materials Project"}, {"formula": "SrCl2", "space_group": "Fm-3m", "share_of_atoms": 0.25, "formation_energy_eV_per_atom": -2.853, "structure_is_from": "the Materials Project"}], "energy_above_that_mixture_meV_per_atom": -2}, "measured": ["Measured: formation enthalpy -1136.8 kJ/mol for SrCl2(H2O)1 (298 K).", "Measured: formation enthalpy -1.9637 eV/atom (298 K)."], "structure": {"cell": {"a": 10.805, "b": 4.174, "c": 8.889}, "sites": [["Sr", "4c", 0.1883, 0.25, 0.1009], ["O", "4c", 0.1614, 0.25, 0.5969], ["H", "4c", 0.0943, 0.25, 0.6701], ["H", "4c", 0.1192, 0.25, 0.5007], ["Cl", "4c", 0.3776, 0.25, 0.8299], ["Cl", "4c", 0.3997, 0.25, 0.3823]], "relaxed_in": "r²SCAN", "before_relaxation": {"source": "a calculated one from the Alexandria database", "space_group": "Pnma", "cell": {"a": 10.81, "b": 4.191, "c": 9.144}, "sites": [["Sr", "4c", 0.1873, 0.25, 0.0958], ["O", "4c", 0.1569, 0.25, 0.5875], ["H", "4c", 0.0812, 0.25, 0.6487], ["H", "4c", 0.1253, 0.25, 0.4869], ["Cl", "4c", 0.3786, 0.25, 0.8206], ["Cl", "4c", 0.3982, 0.25, 0.3851]]}}, "notes_on_the_results": {"notes": ["DFT reaches this structure both by itself and after a learned potential has taken the relaxation's first steps. No distortion of lower symmetry was looked for, except any that an order of spins or orbitals brings, so the crystal may be unstable against one.", "Through its 2 O and 7 Cl, Sr shares faces with 2 Sr, edges with 6 Sr, and corners with 2 Sr.", "The formation energy is relative to fcc Sr (ferromagnetic in r²SCAN, unlike the real metal; the moments lower that metal by about 8 meV per Sr atom), O₂ molecules, H₂ molecules and Cl₂ molecules.", "Learned potentials relaxed some other structures of this formula and put them higher, and DFT didn't calculate them, so one may still be lower.", "The relaxed crystal is itself among the listed phases, one from Alexandria.", "No moments survive from a start with parallel spins.", "The band gap is direct, at Γ."]}, "run_times": {"relaxation_and_ground_state": ["The learned potential PET-MAD, first guess at the structure, which DFT may not use (24 atoms): 14 s on 4 vCPUs (AMD EPYC).", "r²SCAN single point, 2 runs (24 atoms, spin-polarised): 32 s (24 k-points) and 49 s (36 k-points) on 4 vCPUs (Intel Xeon).", "r²SCAN single point (24 atoms, 108 k-points): 10 s on 16 vCPUs (Intel Xeon).", "r²SCAN relaxation (24 atoms, 36 k-points, 7 steps): 12 s on 16 vCPUs (Intel Xeon).", "r²SCAN relaxation (24 atoms, 16 k-points, 6 steps): 48 s on 4 vCPUs (Intel Xeon).", "r²SCAN single point with band energies (24 atoms, 36 k-points, bands at 52 k-points): 30 s on 16 vCPUs (Intel Xeon).", "r²SCAN single point with band energies (24 atoms, 36 k-points, bands at 4 k-points): 23 s on 4 vCPUs (Intel Xeon).", "Together these used 25 vCPU-minutes."]}}